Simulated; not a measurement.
{"formula": "CuInSeS", "space_group": "I2_12_12_1", "property": "orbital make-up of the electronic states", "method": {"name": "r²SCAN, with Löwdin's projections of the states", "program": "our DFT code", "known_error": "In our tests on 61 crystals, our DFT code and VASP agreed within 0.05 eV on a centre and 1 point on a share nine times in ten, but another choice of orbitals often changes a share by 10 to 60% of itself, and typically moves a centre by 0.1 eV, or by 0.3 for an early metal's d and 0.7 for a metal's p."}, "notes": ["Our DFT code projects the states on free atoms' orbitals, made orthogonal by Löwdin's method, and our own script averages over energy, so counts and shares are approximate.", "A shell's centre is the mean energy of the middle 80% of its filled states, over all its element's atoms, and its marks are the means around their 10% and 90% points. Its count includes its share of the bonds, so a formally empty shell has one too.", "The shares of the highest filled and the lowest empty state are means over any states that are degenerate with them. Those within 0.3 eV can differ, since a flatter band nearby can outweigh that state.", "The rest of the states lies in shells that aren't named, such as most elements' outer s, or in no orbital, as between the atoms. At the lowest empty state it is so large that the named shells are a poor description. Most metals' empty p shells aren't projected on, so their neighbours' counts and shares take in part of that weight.", "These states are calculated without spin–orbit coupling, which would split In 5p and Se 4p.", "The remaining notes are on the crystal's structure and ground state.", "r²SCAN puts Cu's and Ag's filled d levels too high, so such a compound's gap is typically 0.6 to 1.1 eV too narrow, and can close."], "caution": "Some of these results are doubtful; see the notes after them.", "values": {"filled_shells": {"Cu 3d": {"electrons_per_atom": 9.8, "centre_eV": -1.77, "lower_mark_eV": -3.7, "upper_mark_eV": -0.7}, "In 5s": {"electrons_per_atom": 1.0, "centre_eV": -6.85, "lower_mark_eV": -13.2, "upper_mark_eV": -2.8}, "In 5p": {"electrons_per_atom": 1.5, "centre_eV": null, "lower_mark_eV": null, "upper_mark_eV": -1.8}, "Se 4p": {"electrons_per_atom": 4.7, "centre_eV": -3.62, "lower_mark_eV": -6.0, "upper_mark_eV": -0.9}, "S 3p": {"electrons_per_atom": 4.8, "centre_eV": -4.13, "lower_mark_eV": -6.3, "upper_mark_eV": -1.3}}, "shares_within_0.3_eV_of_the_valence_band_top_percent": {"Cu 3d": 49, "Se 4p": 25, "S 3p": 21, "In 5p": 1, "the rest": 3}, "shares_within_0.3_eV_of_the_conduction_band_bottom_percent": {"In 5s": 30, "Se 4p": 13, "S 3p": 11, "Cu 3d": 6, "In 5p": 1, "the rest": 39}, "shares_of_the_highest_filled_state_percent": {"Cu 3d": 48, "S 3p": 26, "Se 4p": 23, "the rest": 2}, "shares_of_the_lowest_empty_state_percent": {"In 5s": 35, "Se 4p": 9, "S 3p": 6, "Cu 3d": 2, "the rest": 49}}, "structure": {"cell": {"a": 5.653, "b": 5.663, "c": 11.411}, "sites": [["Cu", "4c", 0, 0.25, 0.14], ["In", "4c", 0, 0.25, 0.6274], ["Se", "4b", 0.25, 0.4639, 0], ["S", "4a", 0.2275, 0, 0.25]], "relaxed_in": "r²SCAN", "starting_structure": "a calculated one from the Materials Project"}, "ground_state": {"method": "r²SCAN", "program": "our DFT code", "energy_above_hull_meV_per_atom": 5, "magnetic_order": "none"}, "notes_on_the_results": {"notes": ["Part of In 5p lies far down, among the s bands, which pull its lower mark down to −13.8 eV, and can pull its centre too, which comes out at −6.35 eV, so neither is given as a value.", "Energies are from the valence-band top, and states are counted down to −12 eV, or −17 for In 5s, In 5p, Se 4p and S 3p. A shell may have gaps between its marks, so its centre is a mean and needn't be a level. Weight in a distant band can pull a mark far out, and the centre too.", "At the conduction-band bottom the band is so light that few k-points lie near it, so the shares within 0.3 eV of it may be off by 10 points."]}, "run_times": {"this_property": ["Our DFT code, r²SCAN single point with density of states (8 atoms, 6×6×6 k-mesh, 11×11×11 k-mesh for the density of states): 27 s on 16 vCPUs (Intel Xeon)."]}}